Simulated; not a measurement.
{"formula": "C2H8N2O7V2Zn2", "space_group": "P2_1", "property": "effective masses", "method": {"name": "r²SCAN+U+rVV10 without spin–orbit coupling or phonons, as the bare bands' conductivity masses, averaged over each edge's carriers at 300 K", "program": "The DFT code and BoltzTraP2 26.3.1", "known_error": "We have no test on bands as narrow as its electrons' and holes', whose masses depend strongly on the functional and the U, and whose real carriers often hop as small polarons."}, "notes": ["A carrier's mass is the harmonic mean over directions.", "The distance to the next band is the least at one k-point, among the states within 0.1 eV of the edge.", "A density-of-states mass gives the effective density of states at 300 K, and can lie under the conductivity mass where a band isn't parabolic.", "Values are capped at 50 mₑ. A heavier mass is only rough, and the interpolation's noise can make it far too light.", "Coordinates of k are in the reciprocal axes of the conventional cell.", "The remaining notes are on the crystal's structure and ground state.", "In our tests on oxides, the gap in r²SCAN with a U missed measured ones by 0.5 eV on average, and was about as often too wide as too narrow."], "structure": {"cell": {"a": 7.017, "b": 8.502, "c": 8.087, "beta": 111.64}, "sites": [["N", "2a", 0.0341, 0, 0.3642], ["N", "2a", 0.4139, 0.2883, 0.9686], ["H", "2a", 0.0368, 0.6038, 0.6281], ["H", "2a", 0.0456, 0.2691, 0.723], ["H", "2a", 0.1241, 0.9701, 0.4913], ["H", "2a", 0.1951, 0.3502, 0.609], ["H", "2a", 0.2104, 0.4702, 0.9687], ["H", "2a", 0.3244, 0.1893, 0.9479], ["H", "2a", 0.3838, 0.5149, 0.8628], ["H", "2a", 0.483, 0.7698, 0.0915], ["Zn", "2a", 0.2248, 0.0339, 0.2326], ["Zn", "2a", 0.4562, 0.8138, 0.7674], ["V", "2a", 0.024, 0.8971, 0.8048], ["V", "2a", 0.3855, 0.632, 0.3974], ["C", "2a", 0.1223, 0.3757, 0.7047], ["C", "2a", 0.2837, 0.4239, 0.881], ["O", "2a", 0.1201, 0.2651, 0.1447], ["O", "2a", 0.1425, 0.5406, 0.3431], ["O", "2a", 0.1574, 0.8044, 0.6949], ["O", "2a", 0.19, 0.9879, 0.9875], ["O", "2a", 0.356, 0.811, 0.3116], ["O", "2a", 0.4739, 0.0263, 0.6915], ["O", "2a", 0.4913, 0.1422, 0.3706]], "relaxed_in": "r²SCAN+U+rVV10 (U = 1 eV on V)", "starting_structure": "a measured one from the Crystallography Open Database"}, "values": {"electron_mass_mₑ": 25, "electron_masses_by_direction_mₑ": {"at 4° from a": 15, "along b": 24, "at 4° from the normal to the ab plane": "over 50"}, "electron_density_of_states_mass_mₑ": 16, "effective_density_of_conduction_states_at_300_K_per_cm3": 1.6e+21, "conduction_bottom_at": "zone-boundary point k = (0, 0, 0.5)", "distance_to_the_next_conduction_band_eV": 0.0, "hole_mass_mₑ": 11, "hole_masses_by_direction_mₑ": {"along b": 6.4, "at 10° from a": 11, "at 10° from the normal to the ab plane": 35}, "hole_density_of_states_mass_mₑ": 8.4, "effective_density_of_valence_states_at_300_K_per_cm3": 6.1e+20, "valence_top_at": "zone-boundary point k = (0.5, 0, 0)", "distance_to_the_next_valence_band_eV": 0.0}, "ground_state": {"method": "r²SCAN+U+rVV10", "program": "dft", "energy_above_hull_meV_per_atom": 89, "magnetic_order": "none"}, "notes_on_the_results": {"notes": ["Electrons, whose edge lies at the zone-boundary point k = (0, 0, 0.5): 15.4 mₑ at 4° from a, 23.7 along b and 70 at 4° from the normal to the ab plane, with a harmonic mean of 24.7. Their density-of-states mass, with all bands and valleys, is 16.1 mₑ. At the edge's own wavevector, the next band lies 0.04 eV higher. Among the states within 0.1 eV of the edge, that vertical distance falls to zero."]}, "run_times": {"this_property": ["r²SCAN+U+rVV10 single point with band energies, 5 runs (46 atoms, 90 k-points): from 30 s (bands at 1 k-point) to 2.4 min (bands at 320 k-points) on 16 vCPUs (AMD EPYC), summing to 7.6 min.", "BoltzTraP2, band interpolation and Boltzmann transport (46 atoms, 11 bands, 201 irreducible k-points): 5 s on 4 vCPUs (AMD EPYC).", "Together these used 2.0 vCPU-hours."]}}